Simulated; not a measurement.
{"series": "Ions by the loss of Cl from MCl3(NEtMe), in the gas", "what_changes": "the central atom, M", "about": "These values are gathered from the members' own records, and the series may have further members that aren't given here. A pair of members is compared in the methods that have both. The methods disagree on it if two put it in opposite orders, each by more than any stated margin, and it's otherwise too close to tell if one is within that margin. Signs are counted likewise. A percentage is null where the mean size is within the margin. Agreement between methods doesn't show that they're right.", "quantities": [{"quantity": "the threshold at 0 K of dissociative attachment, with the electron on what is lost, in eV", "methods_and_checks": ["A threshold is the least energy that an electron has to bring for the parts at rest, with no barrier or resonance calculated, and a negative one means that the step gives out energy. Single points in PySCF, in a triple-zeta basis with diffuse functions (quadruple zeta for CCSD(T)), on ωB97X-D3(BJ) structures, with a shared spin–orbit shift and, unless the value is vertical, zero-point energy. A member may never have been made. Each ion has the lowest form that any start reached. Other isomers weren't searched for, and may lie lower. Thresholds of attachment aren't checked against measurements."], "members": [{"member": "e⁻ + TiCl3(NEtMe) → TiCl2(NEtMe) + Cl⁻", "ωB97M-V": 0.39, "PBE0-D3(BJ)": 0.59, "r²SCAN-D4": 0.84, "B2GP-PLYP-D3(BJ)": 0.86}, {"member": "e⁻ + ZrCl3(NEtMe) → ZrCl2(NEtMe) + Cl⁻", "ωB97M-V": 1.44, "PBE0-D3(BJ)": 1.47, "r²SCAN-D4": 1.47, "B2GP-PLYP-D3(BJ)": 1.59}, {"member": "e⁻ + HfCl3(NEtMe) → HfCl2(NEtMe) + Cl⁻", "ωB97M-V": 1.77, "PBE0-D3(BJ)": 1.76, "r²SCAN-D4": 1.75, "B2GP-PLYP-D3(BJ)": 1.87}, {"member": "e⁻ + TaCl3(NEtMe) → TaCl2(NEtMe) + Cl⁻", "note": "The methods disagree on the spin of TaCl2(NEtMe): the triplet is lower in PBE0-D3(BJ), by up to 0.05 eV. The relaxed TaCl2(NEtMe) is taken as the singlet in every method. In ωB97M-V, TaCl2(NEtMe) is a mixture of spins (⟨S²⟩ is 0.39, against 0.00 for a pure singlet), and no energy is corrected for that.", "ωB97M-V": 1.02, "PBE0-D3(BJ)": 1.19, "r²SCAN-D4": 1.15, "B2GP-PLYP-D3(BJ)": 1.2}, {"member": "e⁻ + MoCl3(NEtMe) → MoCl2(NEtMe) + Cl⁻", "ωB97M-V": -0.2, "PBE0-D3(BJ)": -0.08, "r²SCAN-D4": 0.05, "B2GP-PLYP-D3(BJ)": 0.03}, {"member": "e⁻ + SiCl3(NEtMe) → SiCl2(NEtMe) + Cl⁻", "ωB97M-V": 1.23, "PBE0-D3(BJ)": 1.09, "r²SCAN-D4": 1.01, "B2GP-PLYP-D3(BJ)": 1.16, "CCSD(T)": 1.22}, {"member": "e⁻ + GeCl3(NEtMe) → GeCl2(NEtMe) + Cl⁻", "ωB97M-V": 0.21, "PBE0-D3(BJ)": 0.17, "r²SCAN-D4": 0.05, "B2GP-PLYP-D3(BJ)": 0.25}, {"member": "e⁻ + SnCl3(NEtMe) → SnCl2(NEtMe) + Cl⁻", "ωB97M-V": -0.28, "PBE0-D3(BJ)": -0.32, "r²SCAN-D4": -0.46, "B2GP-PLYP-D3(BJ)": -0.29}], "agreement": {"margin": 0.05, "all methods": {"on_each_member's_sign": {"agree": 6, "disagree": 0, "too_close_to_tell": 2}, "on_each_pair's_order": {"agree": 26, "disagree": 1, "too_close_to_tell": 1}}, "PBE0-D3(BJ) against ωB97M-V": {"on_each_member's_sign": {"agree": 8, "disagree": 0}, "on_each_pair's_order": {"agree": 27, "disagree": 1}, "mean_difference": 0.0363, "mean_absolute_difference_as_percent_of_the_mean_size": 11.5, "mean_absolute_difference_in_changes_between_members_as_percent_of_their_mean_size": 15.1}, "r²SCAN-D4 against ωB97M-V": {"on_each_member's_sign": {"agree": 6, "disagree": 0, "too_close_to_tell": 2}, "on_each_pair's_order": {"agree": 26, "disagree": 1, "too_close_to_tell": 1}, "mean_difference": 0.035, "mean_absolute_difference_as_percent_of_the_mean_size": 22.0, "mean_absolute_difference_in_changes_between_members_as_percent_of_their_mean_size": 29.6}, "B2GP-PLYP-D3(BJ) against ωB97M-V": {"on_each_member's_sign": {"agree": 7, "disagree": 0, "too_close_to_tell": 1}, "on_each_pair's_order": {"agree": 27, "disagree": 0, "too_close_to_tell": 1}, "mean_difference": 0.136, "mean_absolute_difference_as_percent_of_the_mean_size": 19.1, "mean_absolute_difference_in_changes_between_members_as_percent_of_their_mean_size": 20.8}}}, {"quantity": "the threshold at 0 K of dissociative ionisation, in eV", "methods_and_checks": ["A threshold is the least energy that an electron has to bring for the parts at rest, with no barrier or resonance calculated, and a negative one means that the step gives out energy. Single points in PySCF, in a triple-zeta basis with diffuse functions (quadruple zeta for CCSD(T)), on ωB97X-D3(BJ) structures, with a shared spin–orbit shift and, unless the value is vertical, zero-point energy. A member may never have been made. Each ion has the lowest form that any start reached. Other isomers weren't searched for, and may lie lower. The check that follows covers only the members that are marked as within it. On 16 measured thresholds of dissociative ionisation (of halomethanes, three hydrides and three carbonyls), ωB97M-V is off by a mean of 0.25 eV (2.1%), which passes the limit of 3% that was set beforehand, as do its trends."], "members": [{"member": "e⁻ + TiCl3(NEtMe) → TiCl2(NEtMe)⁺ (rearranged) + Cl + 2 e⁻", "note": "TiCl2(NEtMe)⁺ has 2 new Ti–C contacts at a bonding distance (2.31, 2.45 Å). So this value isn't comparable with an intact ion's.", "ωB97M-V": 11.49, "PBE0-D3(BJ)": 11.41, "r²SCAN-D4": 11.49, "B2GP-PLYP-D3(BJ)": 11.46}, {"member": "e⁻ + ZrCl3(NEtMe) → ZrCl2(NEtMe)⁺ (rearranged) + Cl + 2 e⁻", "note": "ZrCl2(NEtMe)⁺ has 1 new Zr–C contact at a bonding distance (2.51 Å). So this value isn't comparable with an intact ion's.", "ωB97M-V": 11.62, "PBE0-D3(BJ)": 11.53, "r²SCAN-D4": 11.58, "B2GP-PLYP-D3(BJ)": 11.6}, {"member": "e⁻ + HfCl3(NEtMe) → HfCl2(NEtMe)⁺ (rearranged) + Cl + 2 e⁻", "note": "HfCl2(NEtMe)⁺ has 2 new Hf–C contacts at a bonding distance (2.43, 2.62 Å) and 1 new Hf–H contact at a bonding distance (2.36 Å). So this value isn't comparable with an intact ion's.", "ωB97M-V": 11.76, "PBE0-D3(BJ)": 11.66, "r²SCAN-D4": 11.74, "B2GP-PLYP-D3(BJ)": 11.75}, {"member": "e⁻ + TaCl3(NEtMe) → TaCl2(NEtMe)⁺ + Cl + 2 e⁻", "ωB97M-V": 11.12, "PBE0-D3(BJ)": 11.05, "r²SCAN-D4": 11.04, "B2GP-PLYP-D3(BJ)": 11.02}, {"member": "e⁻ + MoCl3(NEtMe) → MoCl2(NEtMe)⁺ (rearranged) + Cl + 2 e⁻", "note": "MoCl2(NEtMe)⁺ has 1 new Mo–C contact at a bonding distance (2.64 Å). So this value isn't comparable with an intact ion's. In the reference determinant of B2GP-PLYP-D3(BJ), MoCl2(NEtMe)⁺ is a mixture of spins (⟨S²⟩ is 2.21, against 2.00 for a pure triplet), which makes B2GP-PLYP-D3(BJ) less sure.", "ωB97M-V": 11.07, "PBE0-D3(BJ)": 10.99, "r²SCAN-D4": 11.0, "B2GP-PLYP-D3(BJ)": 11.11}, {"member": "e⁻ + SiCl3(NEtMe) → SiCl2(NEtMe)⁺ + Cl + 2 e⁻", "ωB97M-V": 11.31, "PBE0-D3(BJ)": 11.27, "r²SCAN-D4": 11.27, "B2GP-PLYP-D3(BJ)": 11.19, "CCSD(T)": 11.28}, {"member": "e⁻ + GeCl3(NEtMe) → GeCl2(NEtMe)⁺ + Cl + 2 e⁻", "note": "In ωB97M-V the form found of GeCl2(NEtMe)⁺ lies 0.98 eV above GeCl2 and NEtMe⁺ (rearranged), so it's at best metastable, and a loose complex of those would be lower.", "ωB97M-V": 11.09, "PBE0-D3(BJ)": 11.02, "r²SCAN-D4": 11.03, "B2GP-PLYP-D3(BJ)": 10.97}, {"member": "e⁻ + SnCl3(NEtMe) → SnCl2(NEtMe)⁺ (rearranged) + Cl + 2 e⁻", "note": "SnCl2(NEtMe)⁺ has 1 new Cl–N contact at a bonding distance (1.75 Å). So this value isn't comparable with an intact ion's. In ωB97M-V the form found of SnCl2(NEtMe)⁺ lies 1.61 eV above SnCl2 and NEtMe⁺ (rearranged), so it's at best metastable, and a loose complex of those would be lower.", "ωB97M-V": 11.14, "PBE0-D3(BJ)": 11.1, "r²SCAN-D4": 11.18, "B2GP-PLYP-D3(BJ)": 11.02}], "agreement": {"margin": 0.05, "all methods": {"on_each_member's_sign": {"agree": 8, "disagree": 0}, "on_each_pair's_order": {"agree": 22, "disagree": 2, "too_close_to_tell": 4}}, "PBE0-D3(BJ) against ωB97M-V": {"on_each_member's_sign": {"agree": 8, "disagree": 0}, "on_each_pair's_order": {"agree": 23, "disagree": 0, "too_close_to_tell": 5}, "mean_difference": -0.0713, "mean_absolute_difference_as_percent_of_the_mean_size": 0.6, "mean_absolute_difference_in_changes_between_members_as_percent_of_their_mean_size": 8.1}, "r²SCAN-D4 against ωB97M-V": {"on_each_member's_sign": {"agree": 8, "disagree": 0}, "on_each_pair's_order": {"agree": 23, "disagree": 0, "too_close_to_tell": 5}, "mean_difference": -0.0338, "mean_absolute_difference_as_percent_of_the_mean_size": 0.4, "mean_absolute_difference_in_changes_between_members_as_percent_of_their_mean_size": 15.0}, "B2GP-PLYP-D3(BJ) against ωB97M-V": {"on_each_member's_sign": {"agree": 8, "disagree": 0}, "on_each_pair's_order": {"agree": 22, "disagree": 1, "too_close_to_tell": 5}, "mean_difference": -0.06, "mean_absolute_difference_as_percent_of_the_mean_size": 0.6, "mean_absolute_difference_in_changes_between_members_as_percent_of_their_mean_size": 23.3}}}, {"quantity": "the threshold at 0 K of dissociative attachment, with the electron on what remains, in eV", "methods_and_checks": ["A threshold is the least energy that an electron has to bring for the parts at rest, with no barrier or resonance calculated, and a negative one means that the step gives out energy. Single points in PySCF, in a triple-zeta basis with diffuse functions (quadruple zeta for CCSD(T)), on ωB97X-D3(BJ) structures, with a shared spin–orbit shift and, unless the value is vertical, zero-point energy. A member may never have been made. Each ion has the lowest form that any start reached. Other isomers weren't searched for, and may lie lower. Thresholds of attachment aren't checked against measurements."], "members": [{"member": "e⁻ + TiCl3(NEtMe) → TiCl2(NEtMe)⁻ + Cl", "ωB97M-V": 2.66, "PBE0-D3(BJ)": 2.88, "r²SCAN-D4": 3.33, "B2GP-PLYP-D3(BJ)": 3.25}, {"member": "e⁻ + ZrCl3(NEtMe) → ZrCl2(NEtMe)⁻ + Cl", "ωB97M-V": 4.2, "PBE0-D3(BJ)": 4.32, "r²SCAN-D4": 4.42, "B2GP-PLYP-D3(BJ)": 4.31}, {"member": "e⁻ + HfCl3(NEtMe) → HfCl2(NEtMe)⁻ + Cl", "ωB97M-V": 4.51, "PBE0-D3(BJ)": 4.57, "r²SCAN-D4": 4.69, "B2GP-PLYP-D3(BJ)": 4.54}, {"member": "e⁻ + TaCl3(NEtMe) → TaCl2(NEtMe)⁻ + Cl", "note": "The methods disagree on the spin of TaCl2(NEtMe)⁻: the quartet is lower in PBE0-D3(BJ) and r²SCAN-D4, by up to 0.08 eV. The relaxed TaCl2(NEtMe)⁻ is taken as the doublet in every method.", "ωB97M-V": 3.8, "PBE0-D3(BJ)": 3.93, "r²SCAN-D4": 4.0, "B2GP-PLYP-D3(BJ)": 3.85}, {"member": "e⁻ + MoCl3(NEtMe) → MoCl2(NEtMe)⁻ + Cl", "ωB97M-V": 2.04, "PBE0-D3(BJ)": 2.22, "r²SCAN-D4": 2.44, "B2GP-PLYP-D3(BJ)": 2.37}, {"member": "e⁻ + SiCl3(NEtMe) → SiCl2(NEtMe)⁻ + Cl", "ωB97M-V": 2.42, "PBE0-D3(BJ)": 2.46, "r²SCAN-D4": 2.52, "B2GP-PLYP-D3(BJ)": 2.46, "CCSD(T)": 2.44}, {"member": "e⁻ + GeCl3(NEtMe) → GeCl2(NEtMe)⁻ + Cl", "ωB97M-V": 0.71, "PBE0-D3(BJ)": 0.81, "r²SCAN-D4": 0.78, "B2GP-PLYP-D3(BJ)": 0.79}, {"member": "e⁻ + SnCl3(NEtMe) → SnCl2(NEtMe)⁻ + Cl", "ωB97M-V": 0.22, "PBE0-D3(BJ)": 0.26, "r²SCAN-D4": 0.25, "B2GP-PLYP-D3(BJ)": 0.14}], "agreement": {"margin": 0.05, "all methods": {"on_each_member's_sign": {"agree": 8, "disagree": 0}, "on_each_pair's_order": {"agree": 28, "disagree": 0}}, "PBE0-D3(BJ) against ωB97M-V": {"on_each_member's_sign": {"agree": 8, "disagree": 0}, "on_each_pair's_order": {"agree": 28, "disagree": 0}, "mean_difference": 0.111, "mean_absolute_difference_as_percent_of_the_mean_size": 4.3, "mean_absolute_difference_in_changes_between_members_as_percent_of_their_mean_size": 4.1}, "r²SCAN-D4 against ωB97M-V": {"on_each_member's_sign": {"agree": 8, "disagree": 0}, "on_each_pair's_order": {"agree": 28, "disagree": 0}, "mean_difference": 0.234, "mean_absolute_difference_as_percent_of_the_mean_size": 9.1, "mean_absolute_difference_in_changes_between_members_as_percent_of_their_mean_size": 12.3}, "B2GP-PLYP-D3(BJ) against ωB97M-V": {"on_each_member's_sign": {"agree": 8, "disagree": 0}, "on_each_pair's_order": {"agree": 28, "disagree": 0}, "mean_difference": 0.144, "mean_absolute_difference_as_percent_of_the_mean_size": 6.4, "mean_absolute_difference_in_changes_between_members_as_percent_of_their_mean_size": 12.1}}}]}